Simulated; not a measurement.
{"formula": "Zr3SbS8", "space_group": "R-3m", "property": "one free layer's structure and bands, and the energy to peel it off the crystal", "method": {"name": "r²SCAN+rVV10", "program": "dft", "known_error": "In our tests its exfoliation energies lay within the wide scatter of measurements for three crystals and 35% under the one measurement for a fourth, and of gapless layers only graphene has been compared, whose work function it put 0.3 eV too low."}, "notes": ["The layer's values leave out spin–orbit coupling.", "The shortest contact between the crystal's layers is S–S.", "The layer was relaxed with about 14 Å of vacuum between its images, keeping its symmetry, and wasn't tested for distortions or unstable vibrations. Its cell is converged to about 0.3% by its stress, with any steps made between relaxations in fixed cells.", "The space group and the ground state are the bulk crystal's, as are the sizes of the errors in the later notes, though their warnings about the method hold for the layer too."], "caution": "Some of these results are doubtful; see the notes after them.", "structure": {"free_layer": {"layer_group_in_its_standard_setting": "p-3m1", "cell": {"a": 7.419, "b": 7.419, "gamma": 120.0}, "columns": ["element", "x", "y", "height_Å"], "atoms": [["Zr", 0.0, 0.5, 0.0], ["Zr", 0.5, 0.0, 0.0], ["Zr", 0.5, 0.5, 0.0], ["Sb", 0.0, 0.0, 0.0], ["S", 0.3352, 0.1676, -1.439], ["S", 0.8324, 0.1676, -1.439], ["S", 0.8324, 0.6648, -1.439], ["S", 0.3333, 0.6667, -1.427], ["S", 0.6667, 0.3333, 1.427], ["S", 0.1676, 0.3352, 1.439], ["S", 0.1676, 0.8324, 1.439], ["S", 0.6648, 0.8324, 1.439]], "relaxed_in": "r²SCAN+rVV10"}, "bulk_crystal": {"cell": {"a": 7.419, "c": 17.821}, "sites": [["Zr", "9d", 0.5, 0, 0.5], ["Sb", "3b", 0, 0, 0.5], ["S", "6c", 0, 0, 0.2468], ["S", "18h", 0.1656, 0.8344, 0.086]], "relaxed_in": "r²SCAN+rVV10", "starting_structure": "a calculated one from the Alexandria database"}}, "values": {"exfoliation_energy_meV_per_Å2": 16.0, "exfoliation_energy_meV_per_atom": 63, "exfoliation_energy_from_a_better_stacking_meV_per_Å2": 17.0, "layer_band_gap_eV": 0.0, "layer_states_at_fermi_level_per_eV_per_atom": 0.14, "layer_work_function_eV": 6.09, "layer_magnetic_order": "none", "layer_thickness_between_outermost_nuclei_Å": 2.88, "layer_strain_when_freed_percent": 0.0, "layer_spacing_in_the_crystal_Å": 5.94, "shortest_contact_between_layers_Å": 3.73}, "ground_state": {"method": "r²SCAN+rVV10", "program": "dft", "energy_above_hull_meV_per_atom": 57, "magnetic_order": "none"}, "notes_on_the_results": {"notes": ["By an estimate from runs of rigid layers, the crystal would gain 1.1 meV/Å² by sliding its layers to another stacking.", "The remaining notes are on the crystal's structure and ground state.", "The crystal's relaxation began in space group C2/m with 12 atoms in the primitive cell, and ended within 0.03 Å of the higher symmetry of space group R-3m.", "The ground state's Fermi level lies about 0.4 eV below a gap of about 0.5 eV, with 1 hole between them for every 12 atoms."]}, "run_times": {"this_property": ["r²SCAN+rVV10 single point, 11 runs (12 atoms): from 10 s (64 k-points, cell with vacuum) to 34 s (704 k-points) on 16 vCPUs (AMD EPYC), summing to 4.1 min.", "r²SCAN+rVV10 single point (12 atoms, 64 k-points, cell with vacuum): 14 s on 4 vCPUs (AMD EPYC).", "r²SCAN+rVV10 relaxation in a fixed cell, 2 runs (12 atoms, 64 k-points, cell with vacuum): 10 s (4 steps) and 11 s (3 steps) on 16 vCPUs (AMD EPYC).", "r²SCAN+rVV10 single point with band energies (12 atoms, 64 k-points, bands at 50 k-points, cell with vacuum): 17 s on 16 vCPUs (AMD EPYC).", "Together these used 76 vCPU-minutes."]}}